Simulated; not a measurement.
{"step": "Mo((CH3)3CN)2(N(CH3)2)2* → Mo((CH3)3CN)2(CH3NCH2)(N(CH3)2)* + H*", "covered_by": "(CH3)3CN*, 3 in the cell, or 1.8 a nm²", "face": "tetragonal MoSi₂(112)", "about": "Part of a network of reactions for the thermal atomic layer deposition of MoSi2 on itself. The slab was cut from the crystal at rev-vdW-DF2's lattice (a = 3.215, c = 7.867 Å), and is 8.3 Å thick, with its lowest 57% of atoms held and Si outermost. In rev-vdW-DF2 it had the lowest surface energy of 19 endings of 9 low-index faces that aren't polar, each in its smallest cell, at chemical potentials midway between those of the film's equilibria with its two neighbouring solids. In rev-vdW-DF2's tests of this slab with Cl, CO and an adatom, a finer k-mesh than the energies' moved an energy of adsorption by up to 0.02 eV (1.8%), a wider cell (where the site was the same) by 0.03 eV (2.3%), and more held layers by 0.09 eV (7.4%), where the percentages are of those energies' mean size. Its outer atoms shift off their symmetric places, in patterns that lie within 0.02 eV a cell of one another. The film is taken to be this form of the crystal, though it may grow in another, or be amorphous.", "method": "Plane-wave PAW DFT in our DFT code. rev-vdW-DF2 made the structures and vibrations, from starts that learned potentials proposed, and r²SCAN+rVV10, optB88-vdW and RPBE are single points on those structures. optB88-vdW is close kin to rev-vdW-DF2, so their agreement shows little. RPBE has no dispersion, so it binds large fragments too weakly, to the slab and to each other. A star marks what is adsorbed. Energies are electronic, with no zero-point energy unless they say so. PET-MAD ran with D3 dispersion. The slab is Mo32Si80, with its lowest 64 atoms held, in a cell of 1.65 nm² by 30 Å, with a dipole correction. Its k-mesh is 2×2 shifted for structures and 2×2 shifted for energies, which are extrapolated from a Gaussian smearing of 0.2 eV. Each energy had a search for lower electronic states. rev-vdW-DF2's also tested for a magnet, and the other methods have spin only where it found one. In a bond or a structure the slab's atoms are marked (s) and the layer's (l), and z is from the slab's highest atom under the layer alone. Atoms count as bonded within 1.22 times the sum of their covalent radii plus 0.1 Å, and hollows of different stacking aren't told apart. Wavenumbers are with the slab held still, so by the reduced mass the stretch of a bond to one of its atoms is too low, by up to about half where that atom is much the lighter. The layer is held still too, so the stretch of a heavy atom's bond to one of its light atoms can be several times too low. The layer's copies are spectators, and whatever the equation names is added to them. Every structure has that same count, which stay whole on the slab but are arranged anew, and its energy is taken against the layer alone, as its own search arranged it, which needn't be the lowest way. What is added can squeeze the spectators into the rest of a small cell, which can cost more than on a wide face at this coverage. Only a metal atom that is added, bare or in a complex, may bond to spectators, and not if one of its ligands is their like. Any other bond to one counts as another species, and so as another step. Whether such a layer would form, or last at a process's temperature, isn't tested here. Each reactant and product is at its lowest found, in a cell of its own with the whole layer. But Mo((CH3)3CN)2(N(CH3)2)2* was sought by landing the free molecule, so a lower form may lie behind a barrier. A path may pass through such a form, and the values still count from the given one.", "the_layer_alone_in_rev-vdW-DF2": {"copies_by_their_bonds": {"N to 1 Mo and 2 Si": 3}}, "search": "The learned potential PET-MAD began 18 scans and 40 guesses with the bonds half made, tried tops in 64 further arrangements of the spectators, and refined the lowest. A further search put DFT's top on the clean face among the spectators. Another search began from a low pose of Mo((CH3)3CN)2(N(CH3)2)2* that DFT had relaxed, and DFT also tried pulling that apart. DFT tried only the lowest few paths, and a lower one may exist. Moves between sites, of the spectators too, are taken to be faster than the step.", "known_errors": ["Against 15 barriers of small molecules on Ru, Rh, Ir and NiAl, derived from measurements (three are those of functionals that match molecular beams, one of them RPBE), the mean absolute error was 0.41 eV (46% of the mean size) in rev-vdW-DF2, 0.50 (55%) in r²SCAN+rVV10, 0.35 (39%) in optB88-vdW and 0.16 (18%) in RPBE. On average rev-vdW-DF2 put the 7 from the gas 0.56 eV (77%) too low, the 5 splittings on the surface 0.29 eV (31%) too low and the 3 recombinations 0.28 eV (22%) too high. In rev-vdW-DF2, 29 differences between them of over 0.2 eV (0.87 on average) were 58% off, and 86% had the right sign. So rev-vdW-DF2 missed our pass mark (0.2 eV and 25%, with differences under 50% off and 85% right in sign). RPBE met it. Trends between faces are barely tested. No measured case had a halogen, a precursor or a large ligand, or was on Mo or a silicide.", "In all 26 whole reactions that were checked against tabulated enthalpies (of metal halides, carbonyls and RuO₄), all four methods put the way from the gaseous precursor to the film too far uphill, by a mean 1.6 to 1.9 eV a molecule (47% to 57% of the mean size). Their spread doesn't show this error, and how it's shared among the steps is unknown.", "That check is of clean faces. Among spectators only two values were checked, water's binding among O on Ru and CO's barrier to burning among O on Rh (with 0.44 of a layer, against the measured 0.5), and the mean absolute error was 0.18 eV (20% of the mean size) in rev-vdW-DF2, 0.33 (37%) in r²SCAN+rVV10, 0.18 (21%) in optB88-vdW and 0.27 (30%) in RPBE. These are too few for a pass.", "A lower arrangement may exist. A fragment that is no step's reactant has seldom had such a start.", "Of 161 random states and tops on covered faces, a search twice as long from another seed found one lower by over 0.1 eV for 29 (18%), by 1.12 eV at most, and only a higher one for 25. It found one for 1 of the 2 that had none.", "In 14 random cases with no spin in the narrower cells, VASP's r²SCAN+rVV10 gave the saddles' heights over their two ends within 0.008 eV of this program's on average (1.0% of their mean size), and 0.04 eV at worst."], "outcome": "On the lowest proposed path DFT couldn't converge this step's saddle, so the barrier is only an estimate, which may be too high or too low. The top is no stationary point: DFT relaxed it with its reacting coordinates held where PET-MAD's path was highest, and with springs on any other bond within the adsorbate that was about to part. ", "top_above_the_reactants_eV": {"clean": {"rev-vdW-DF2": 1.36, "r²SCAN+rVV10": 1.47, "optB88-vdW": 1.39, "RPBE": 2.11}}, "top_above_the_free_molecule_eV": {"clean": {"rev-vdW-DF2": -1.72, "r²SCAN+rVV10": -1.99, "optB88-vdW": -1.86, "RPBE": 2.05}}, "entrance": "PET-MAD pressed the molecule through the layer onto the slab and lifted it off in several ways, and DFT relaxed only the highest point of the lowest one or two, with the height of its centre held and springs that keep its bonds from stretching far, which can raise it. A point whose layer then moved by over 0.8 Å is passed over, so the easiest way in may be lower. It lay 5.5 Å from the slab, and at -0.16 eV against the free molecule in rev-vdW-DF2. So no clear barrier over the gas was seen, but the potential may hide one further in.", "in_rev-vdW-DF2": {"apart": {"Mo((CH3)3CN)2(N(CH3)2)2*": "Mo to 4 Si; N to 1 Si (×3)"}, "at_the_top": {"bonds_to_the_slab_Å": {"Mo1–Si(s)": [2.9], "N29–Si(s)": [1.74], "N34–Si(s)": [1.94], "N43–Si(s)": [1.89]}, "own_bonds_Å": {"C2–C6": 1.54, "C6–C7": 1.54, "C6–C11": 1.54, "Mo1–N15": 1.75, "C6–N15": 1.45, "C16–C20": 1.54, "C20–C21": 1.54, "C20–C25": 1.53, "Mo1–N29": 2.15, "C20–N29": 1.5, "Mo1–N34": 2.16, "C30–N34": 1.46, "Mo1–C35": 2.16, "N34–C35": 1.44, "Mo1–H37": 1.76, "Mo1–N43": 2.23, "C39–N43": 1.47, "N43–C44": 1.48}, "bader_charge_e": -1.74, "bader_charges_e": {"Mo1": 1.71, "C2": 0.03, "C6": 0.38, "C7": 0.03, "C11": 0.03, "N15": -0.99, "C16": 0.02, "C20": 0.36, "C21": 0.02, "C25": 0.01, "N29": -1.57, "C30": 0.34, "N34": -1.33, "C35": 0.13, "C39": 0.3, "N43": -1.33, "C44": 0.3}, "work_function_eV": {"the_layer_alone": 3.58, "with_it": 2.73}, "wavenumbers_cm-1": "785i 52 62 73 80 101 106 117 135 145 156 164 184 191 205 208 220 242 244 253 258 267 278 281 287 295 298 303 317 324 332 339 347 355 364 371 390 403 442 455 464 492 497 527 529 547 555 580 596 655 771 788 880 882 890 893 895 901 916 920 924 929 1006 1009 1010 1014 1035 1063 1082 1102 1114 1134 1137 1138 1146 1183 1185 1187 1191 1195 1196 1213 1220 1334 1335 1338 1340 1365 1371 1381 1385 1402 1406 1413 1416 1419 1419 1421 1425 1429 1430 1432 1436 1440 1441 1446 1448 1451 1457 1460 1464 1804 2829 2866 2923 2933 2939 2941 2943 2945 2948 2964 2974 2985 2995 3002 3009 3013 3016 3018 3025 3027 3029 3029 3033 3037 3037 3040 3057 3060 3091", "to_the_nearest_spectators_Å": ["H46–H(l) 1.93", "H32–H(l) 2.05", "C39–H(l) 2.34"]}}, "notes": ["In RPBE the reactant lies above the free molecule at this structure, so barriers and rates from that state mean little there."], "doubts": ["Some of these results are doubtful; see the notes after them."], "notes_on_the_results": {"doubts": ["Mo((CH3)3CN)2(N(CH3)2)2*, with the layer, moves an atom of the slab by about 1.5 Å, so it doesn't simply lie on the face as that was cut.", "The top, with the layer, moves an atom of the slab by about 1.44 Å, so it doesn't simply lie on the face as that was cut.", "The clean face's top moves an atom of the slab by 0.81 Å, so it doesn't simply lie on the face as that was cut.", "Another path has a saddle in rev-vdW-DF2, at +0.69 eV from this top."]}, "run_times": ["a search for a fragment's layers with the learned potential PET-MAD (224 atoms): 6,146 s on 16 vCPUs (AMD EPYC).", "anneals by molecular dynamics, and relaxations with a learned potential, and not DFT (154 atoms): 110 s on one shared H100.", "relaxations with a learned potential, and not DFT (154 atoms): 2 s on one shared H100.", "rev-vdW-DF2 relaxation of a slab in our DFT code, 5 runs (154 atoms): 217 to 1,012 s each on 16 vCPUs (AMD EPYC, Intel Xeon).", "rev-vdW-DF2 single point on a slab in our DFT code, with a search for lower electronic states, 4 runs (154 to 201 atoms): 68 to 346 s each on 16 vCPUs (AMD EPYC, Intel Xeon).", "a search for a fragment's poses with the learned potential PET-MAD (159 atoms): 3,012 s on 16 vCPUs (AMD EPYC).", "a search for a step's saddles with the learned potential PET-MAD, 4 runs (159 to 201 atoms): 1,682 to 3,940 s each on 16 vCPUs (AMD EPYC, Intel Xeon).", "a search for a fragment's poses among spectators with the learned potential PET-MAD (201 atoms): 3,572 s on 16 vCPUs (AMD EPYC).", "rev-vdW-DF2 search for a saddle and its ends in our DFT code, with the learned potential PET-MAD choosing the steps, 5 runs (201 atoms): 1,621 to 7,900 s each on 16 vCPUs (AMD EPYC, Intel Xeon).", "r²SCAN+rVV10 single point on a slab in our DFT code, with a search for lower electronic states, 2 runs (154 to 201 atoms): 147 to 281 s each on 16 vCPUs (AMD EPYC, Intel Xeon).", "optB88-vdW single point on a slab in our DFT code, with a search for lower electronic states, 2 runs (154 to 201 atoms): 45 to 56 s each on 16 vCPUs (AMD EPYC).", "RPBE single point on a slab in our DFT code, with a search for lower electronic states, 2 runs (154 to 201 atoms): 87 to 88 s each on 16 vCPUs (Intel Xeon).", "rev-vdW-DF2 force constants of an adsorbate by finite differences in our DFT code, 8 runs (201 atoms): 946 to 2,984 s each on 16 vCPUs (AMD EPYC, Intel Xeon)."]}